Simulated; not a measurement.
{"material": "Sc3Rh5B2", "space_group": "P4/mbm (127)", "method": "Plane-wave PAW DFT in our DFT code, on a perfect, fully ordered crystal, which may really be disordered, or stable only at another pressure or temperature. The main method, r²SCAN, relaxed it at 0 K within its space group, and searched its primitive cell for a lower electronic or magnetic state. Its Fermi surface is in r²SCAN, PBEsol, LAK (the meta-GGA of Lebeda, Aschebrock and Kümmel), HSE06 and r²SCAN with spin–orbit coupling, all from that structure and any moments, with no further search. Spin–orbit coupling is left out unless it's named. The interpolated bands were cut into sheets at a row of energies, for a thermal mean at 295 K, and Chambers's formula was summed over the electrons' semiclassical orbits on them, without magnetic breakdown. Except in any section on phonons, the scattering isn't calculated. Every state is assumed to have either the same mean free path λ or the same relaxation time, whose size then cancels from the weak-field Hall coefficient. In r²SCAN, PBEsol, LAK and r²SCAN with spin–orbit coupling the sheets are the program's coarser ones, since the run with the usual ones failed. The Hall tensors for assumed scattering in r²SCAN, PBEsol, LAK and r²SCAN with spin–orbit coupling, at 295 K, and any bands' parts of them, come instead from further runs, in which our own code summed the weak-field limit of Chambers's formula over the sheets' triangles, with no orbits. Those sheets were cut at the usual accuracy, though in r²SCAN, PBEsol, LAK and r²SCAN with spin–orbit coupling without the program's optional refinement.", "definitions": "The Hall tensor R is that of E = (R B) × J, and is negative for electrons. Its mean is a third of its trace. The Hall density is 1/|eR|, from that mean, and counts the carriers only for a single round pocket. ρλ is the resistivity times an equal path, and its mean is that of the mean conductivity. The Hall mobility is the size of the mean R over the mean resistivity, so in an anisotropic metal it mixes directions. It's left out where the anisotropy is extreme, or puts it above the mobility for every choice of axes. The ballistic conductance is per area of the named plane. x lies along a, y in the plane of a and b, and z at right angles to both.", "tests": "Our tests, as shares of a Hall tensor's largest component (or of 0.5e-10 m³/C, if that is more), for assumed scattering: in the main method, finer meshes and sheets moved about 4,000 metals' tensors at 0 K by a median 0.3%, about one in 100 by over 10%, and the worst by 56%. Our own sum over the triangles stands in for the orbits where the usual sheets failed, where ρλ differs over tenfold between directions, or where the tensors at 0 and 295 K lie very far apart. In PBEsol, VASP with BoltzTraP2 repeated 131 cells of up to 8 atoms within a median 2.5% for equal paths and 5% for equal times, though a tenth were over about 20% off, and the worst 73%. The finer settings moved the mean transverse magnetoresistance at 100 T nm by a median 0.3% of itself and up to 20%, where it's over 0.001%. HSE06's k-mesh is twice as coarse as the others', and neither it nor the phonons' meshes were tested.", "lab_check": "Our Hall coefficients missed their lab check, which was fixed beforehand for equal paths. In 15 nonmagnetic compounds at room temperature, two of them silicides and none an aluminide, the main method's differed from the measured ones by a median 59%, with one sign wrong, and 5 of 14 elements' signs were wrong too. For equal times the compounds' differed by 57%, with no sign wrong. With the phonons' own scattering they differed by 39%, with no sign wrong, in the 14 that gave a value. Most of the measurements are of films or were read off figures, and three doubtful ones were left out. Other studies of three of our worst misses, which we looked for only afterwards, differ from those used by up to tenfold and lie nearer to ours, so these figures may overstate our errors up to twofold.", "doubts": ["Some of these results are doubtful; see the notes after them."], "with_the_phonons'_scattering": "Its phonons weren't calculated, so its stability is unchecked too.", "Hall_coefficient_at_295_K_for_assumed_scattering_1e-10_m3_C": {"r²SCAN": {"equal_mean_free_paths": {"field along a": 6.41, "field along c": 18.0, "mean": 10.3}, "equal_relaxation_times": {"field along a": 4.5, "field along c": 17.2, "mean": 8.74}}, "PBEsol": {"equal_mean_free_paths": {"field along a": 5.84, "field along c": 17.2, "mean": 9.62}, "equal_relaxation_times": {"field along a": 4.17, "field along c": 19.4, "mean": 9.26}}, "LAK": {"equal_mean_free_paths": {"field along a": 7.21, "field along c": 17.3, "mean": 10.6}, "equal_relaxation_times": {"field along a": 5.0, "field along c": 12.1, "mean": 7.36}}, "HSE06": {"equal_mean_free_paths": {"field along a": 7.81, "field along c": 17.4, "mean": 11.0}, "equal_relaxation_times": {"field along a": 5.6, "field along c": 11.7, "mean": 7.64}}, "r²SCAN with spin–orbit coupling": {"equal_mean_free_paths": {"field along a": 6.55, "field along c": 16.8, "mean": 9.95}, "equal_relaxation_times": {"field along a": 4.77, "field along c": 11.0, "mean": 6.85}}}, "its_mean_for_equal_paths": {"sign": "All 5 methods with a value have it positive, though they share that assumption.", "range_across_methods_1e-10_m3_C": 1.38, "as_percent_of_their_mean_size": 13.0}, "from_that_mean": {"r²SCAN": {"sign": "as of holes", "Hall_density_1e22_per_cm3": 0.608, "Hall_density_per_atom": 0.0838, "Hall_mobility_for_each_nm_of_path_cm2_V_s": 5.86}, "PBEsol": {"sign": "as of holes", "Hall_density_1e22_per_cm3": 0.649, "Hall_density_per_atom": 0.0895, "Hall_mobility_for_each_nm_of_path_cm2_V_s": 5.65}, "LAK": {"sign": "as of holes", "Hall_density_1e22_per_cm3": 0.591, "Hall_density_per_atom": 0.0815, "Hall_mobility_for_each_nm_of_path_cm2_V_s": 5.68}, "HSE06": {"sign": "as of holes", "Hall_density_1e22_per_cm3": 0.567, "Hall_density_per_atom": 0.0782, "Hall_mobility_for_each_nm_of_path_cm2_V_s": 5.43}, "r²SCAN with spin–orbit coupling": {"sign": "as of holes", "Hall_density_1e22_per_cm3": 0.627, "Hall_density_per_atom": 0.0865, "Hall_mobility_for_each_nm_of_path_cm2_V_s": 5.49}}, "by_band_in_r²SCAN_for_equal_paths": {"about": "The bands near the Fermi level, upwards in energy, but for those with next to no part. Two that a screw axis sticks together on a face of the zone count as one.", "bands": [{"percent_of_the_conductivity": 0.0, "part_of_the_mean_Hall_coefficient_1e-10_m3_C": 0.029}, {"percent_of_the_conductivity": 57.1, "part_of_the_mean_Hall_coefficient_1e-10_m3_C": 10.4}, {"percent_of_the_conductivity": 22.2, "part_of_the_mean_Hall_coefficient_1e-10_m3_C": 0.069}, {"percent_of_the_conductivity": 20.4, "part_of_the_mean_Hall_coefficient_1e-10_m3_C": -0.111}, {"percent_of_the_conductivity": 0.3, "part_of_the_mean_Hall_coefficient_1e-10_m3_C": -0.137}]}, "magnetoresistance": {"about": "The rise of the resistivity in a field, in % and to no finer than 0.001, for equal paths. It depends only on the field times the path. A mean is over fields and currents along x, y and z. These values have no lab check.", "transverse_mean": {"r²SCAN": {"100 T nm": 3.2, "1000 T nm": 65.0}, "PBEsol": {"100 T nm": 3.2, "1000 T nm": 64.0}, "LAK": {"100 T nm": 3.1, "1000 T nm": 68.0}, "HSE06": {"100 T nm": 3.1, "1000 T nm": 62.0}, "r²SCAN with spin–orbit coupling": {"100 T nm": 3.8, "1000 T nm": 87.0}}, "longitudinal_mean": {"r²SCAN": {"100 T nm": 1.8, "1000 T nm": 34.0}, "PBEsol": {"100 T nm": 1.8, "1000 T nm": 32.0}, "LAK": {"100 T nm": 1.7, "1000 T nm": 38.0}, "HSE06": {"100 T nm": 1.7, "1000 T nm": 40.0}, "r²SCAN with spin–orbit coupling": {"100 T nm": 1.6, "1000 T nm": 27.0}}, "in_r²SCAN_at_100_T_nm": {"field along x": {"current along x": 2.5, "current along y": 3.9, "current along z": 0.79}, "field along y": {"current along x": 3.9, "current along y": 2.5, "current along z": 0.79}, "field along z": {"current along x": 4.8, "current along y": 4.8, "current along z": 0.22}}}, "Fermi_surface": {"r²SCAN": {"rho_lambda_1e-16_ohm_m2": {"along a": 27.4, "along c": 10.2, "mean": 17.5}, "mean_speed_1e5_m_s": 4.87, "ballistic_conductance_1e15_S_m2": {"(001)": 0.568, "(100)": 0.298, "(110)": 0.272, "(101)": 0.56, "(111)": 0.552}}, "PBEsol": {"rho_lambda_1e-16_ohm_m2": {"along a": 26.2, "along c": 9.99, "mean": 17.0}, "mean_speed_1e5_m_s": 4.72, "ballistic_conductance_1e15_S_m2": {"(001)": 0.578, "(100)": 0.309, "(110)": 0.286, "(101)": 0.573, "(111)": 0.566}}, "LAK": {"rho_lambda_1e-16_ohm_m2": {"along a": 30.2, "along c": 10.5, "mean": 18.6}, "mean_speed_1e5_m_s": 4.76, "ballistic_conductance_1e15_S_m2": {"(001)": 0.549, "(100)": 0.275, "(110)": 0.248, "(101)": 0.538, "(111)": 0.528}}, "HSE06": {"rho_lambda_1e-16_ohm_m2": {"along a": 32.6, "along c": 11.5, "mean": 20.3}, "mean_speed_1e5_m_s": 5.41, "ballistic_conductance_1e15_S_m2": {"(001)": 0.498, "(100)": 0.254, "(110)": 0.225, "(101)": 0.49, "(111)": 0.482}}, "r²SCAN with spin–orbit coupling": {"rho_lambda_1e-16_ohm_m2": {"along a": 29.8, "along c": 10.2, "mean": 18.1}, "mean_speed_1e5_m_s": 4.73, "ballistic_conductance_1e15_S_m2": {"(001)": 0.564, "(100)": 0.274, "(110)": 0.254, "(101)": 0.554, "(111)": 0.545}}}, "at_0_K": {"Hall_coefficient_1e-10_m3_C": {"r²SCAN": {"equal_mean_free_paths": {"field along a": 6.68, "field along c": 18.1, "mean": 10.5}, "equal_relaxation_times": {"field along a": 4.61, "field along c": 17.1, "mean": 8.78}}}, "largest_change_of_a_component_with_finer_meshes_and_sheets_in_r²SCAN": {"equal_mean_free_paths": {"1e-10_m3_C": 0.13, "percent_of_the_largest_component": 0.7}, "equal_relaxation_times": {"1e-10_m3_C": 0.13, "percent_of_the_largest_component": 0.8}}}, "copper_calculated_likewise": {"Hall_coefficient_at_295_K_1e-10_m3_C": {"with_the_phonons'_scattering": {"r²SCAN": -0.399, "PBEsol": -0.389, "RPBE": -0.477}, "equal_mean_free_paths": {"r²SCAN": -0.357, "PBEsol": -0.358, "LAK": -0.35, "HSE06": -0.375}, "equal_relaxation_times": {"r²SCAN": -0.452, "PBEsol": -0.453, "LAK": -0.444, "HSE06": -0.472}}, "transverse_magnetoresistance_at_100_T_nm_percent": {"r²SCAN": 0.027, "PBEsol": 0.027, "LAK": 0.027, "HSE06": 0.028}}, "structure_in_r²SCAN": {"conventional_cell": {"lengths_A": [9.4474, 9.4474, 3.0908], "angles_deg": [90.0, 90.0, 90.0]}, "primitive_vectors_A": [[9.4474, 0.0, 0.0], [0.0, 9.4474, 0.0], [0.0, 0.0, 3.0908]], "fractional_sites": [["Sc", 0.0, 0.0, 0.0], ["Sc", 0.5, 0.5, 0.0], ["Sc", 0.1747, 0.6747, 0.0], ["Sc", 0.8253, 0.3253, 0.0], ["Sc", 0.3253, 0.1747, 0.0], ["Sc", 0.6747, 0.8253, 0.0], ["Rh", 0.0, 0.5, 0.5], ["Rh", 0.5, 0.0, 0.5], ["Rh", 0.0714, 0.2231, 0.5], ["Rh", 0.9286, 0.7769, 0.5], ["Rh", 0.7769, 0.0714, 0.5], ["Rh", 0.2231, 0.9286, 0.5], ["Rh", 0.4286, 0.7231, 0.5], ["Rh", 0.5714, 0.2769, 0.5], ["Rh", 0.7231, 0.5714, 0.5], ["Rh", 0.2769, 0.4286, 0.5], ["B", 0.3771, 0.8771, 0.0], ["B", 0.6229, 0.1229, 0.0], ["B", 0.1229, 0.3771, 0.0], ["B", 0.8771, 0.6229, 0.0]]}, "notes_on_the_results": {"doubts": ["In r²SCAN its ρλ differs 2.7-fold between directions, so a polycrystal's Hall coefficient can lie far from this mean."]}, "run_times": ["r²SCAN relaxation of the crystal, with a search for lower electronic states, in our DFT code (20 atoms): 252 s on 32 vCPUs (Intel Xeon).", "r²SCAN Fermi sheets at 295 K, with their orbits in a magnetic field, in our DFT code, in which at least one calculation stopped for want of memory: 120 s on 16 vCPUs (AMD EPYC).", "r²SCAN Fermi sheets at 295 K, with their orbits in a magnetic field, in our DFT code (20 atoms): 83 s on 16 vCPUs (Intel Xeon).", "r²SCAN Fermi sheets at 0 K, with their orbits in a magnetic field, in our DFT code, 2 runs (20 atoms): 26 to 122 s each on 16 vCPUs (AMD EPYC 9R45, Intel Xeon).", "PBEsol Fermi sheets at 295 K, with their orbits in a magnetic field, in our DFT code, in which at least one calculation stopped for want of memory: 121 s on 16 vCPUs (AMD EPYC).", "PBEsol Fermi sheets at 295 K, with their orbits in a magnetic field, in our DFT code (20 atoms): 63 s on 16 vCPUs (Intel Xeon).", "LAK Fermi sheets at 295 K, with their orbits in a magnetic field, in our DFT code, in which at least one calculation stopped for want of memory: 220 s on 16 vCPUs (Intel Xeon).", "LAK Fermi sheets at 295 K, with their orbits in a magnetic field, in our DFT code (20 atoms): 93 s on 16 vCPUs (AMD EPYC 9755).", "HSE06 Fermi sheets at 295 K, with their orbits in a magnetic field, in our DFT code (20 atoms): 304 s on 16 vCPUs (AMD EPYC).", "r²SCAN with spin–orbit coupling Fermi sheets at 295 K, with their orbits in a magnetic field, in our DFT code, in which at least one calculation stopped for want of memory: 511 s on 16 vCPUs (Intel Xeon).", "r²SCAN with spin–orbit coupling Fermi sheets at 295 K, with their orbits in a magnetic field, in our DFT code (20 atoms): 249 s on 16 vCPUs (AMD EPYC 9755).", "r²SCAN Fermi sheets at 295 K, for the sum over their triangles, in our DFT code (20 atoms): 47 s on 16 vCPUs (AMD EPYC).", "PBEsol Fermi sheets at 295 K, for the sum over their triangles, in our DFT code (20 atoms): 254 s on 16 vCPUs (Intel Xeon).", "LAK Fermi sheets at 295 K, for the sum over their triangles, in our DFT code (20 atoms): 124 s on 16 vCPUs (Intel Xeon).", "r²SCAN with spin–orbit coupling Fermi sheets at 295 K, for the sum over their triangles, in our DFT code, in which at least one calculation stopped for want of memory: 127 s on 16 vCPUs (AMD EPYC).", "r²SCAN with spin–orbit coupling Fermi sheets at 295 K, for the sum over their triangles, in our DFT code (20 atoms): 414 s on 32 vCPUs (Intel Xeon)."]}